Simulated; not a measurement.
{"material": "amorphous Zn₄₄Ge₃₀W₂₀In₆ oxide", "nominal_atomic_percent": {"Ge": 10.99, "In": 2.2, "O": 63.37, "W": 7.33, "Zn": 16.12}, "how_its_cells_were_made": "The learned potential PET-MAD-S 1.6 cooled 6 melts of about 99 atoms (starting temperature 2900 to 3900 K) at 64 to 86 K/ps, with its pressure corrected to DFT's, to 45% of their starting temperature, and then to 300 K in a few ps. VASP, in r²SCAN+rVV10 without spin, then relaxed each glass's atoms and volume at 0 K. Springs kept the hot anions from pairing. So fast a quench leaves more disorder than a real glass has, and the composition may really crystallise or unmix.", "cell": "Number 4 of 6. One cell's values scatter about the glass's.", "atoms_in_the_cell": {"Ge": 11, "In": 2, "O": 62, "W": 7, "Zn": 16}, "structure": {"method": "A learned potential's quench, last relaxed in r²SCAN+rVV10 by our DFT code.", "cubic_cell_side_angstrom": 10.88, "positions_angstrom": {"Ge": [[2.88, 8.76, 7.94], [0.03, 7.06, 3.48], [7.04, 4.71, 2.79], [1.82, 5.2, 2.09], [0.13, 0.69, 7.27], [5.27, 2.33, 3.79], [7.38, 2.59, 8.33], [2.49, 9.63, 0.13], [3.04, 1.08, 8.91], [7.37, 8.95, 5.86], [7.85, 0.4, 3.84]], "In": [[5.1, 0.73, 6.39], [0.04, 8.75, 5.77]], "O": [[9.97, 7.83, 2.23], [10.71, 2.85, 2.43], [8.95, 10.31, 10.87], [4.88, 2.12, 2.09], [9.7, 7.74, 9.71], [6.06, 3.87, 3.98], [7.75, 9.48, 4.13], [6.15, 9.92, 6.55], [7.91, 2.52, 0.43], [9.59, 4.83, 0.31], [3.44, 10.38, 7.73], [8.46, 3.69, 2.66], [8.96, 9.02, 6.63], [2.27, 1.05, 2.14], [10.51, 2.05, 0.04], [8.78, 3.65, 8.38], [2.77, 8.45, 9.71], [9.82, 7.17, 4.86], [7.05, 8.96, 9.17], [0.74, 10.69, 5.92], [7.57, 6.18, 3.49], [0.69, 3.83, 8.7], [1.02, 4.39, 6.09], [10.12, 5.8, 7.8], [7.48, 1.1, 9.34], [2.68, 2.52, 10.09], [6.03, 4.9, 1.4], [1.35, 7.97, 4.2], [3.42, 9.42, 1.59], [3.27, 5.55, 5.4], [1.25, 8.27, 7.47], [4.02, 7.59, 7.26], [9.89, 10.83, 8.37], [5.67, 5.2, 6.37], [1.31, 0.89, 8.6], [6.04, 10.77, 0.53], [8.98, 1.2, 4.8], [6.61, 2.22, 6.81], [10.43, 2.25, 6.82], [6.15, 0.84, 4.21], [4.09, 1.89, 7.8], [1.45, 4.23, 0.66], [9.24, 4.32, 5.58], [3.91, 4.87, 10.71], [1.22, 2.13, 4.58], [8.07, 0.67, 2.13], [4.07, 2.27, 5.06], [6.07, 3.49, 9.05], [0.78, 9.84, 0.2], [7.54, 8.17, 1.07], [0.2, 10.49, 3.33], [6.84, 7.3, 5.91], [3.29, 4.45, 8.1], [7.22, 6.11, 9.8], [2.95, 4.17, 2.94], [1.73, 6.09, 9.74], [2.43, 6.81, 1.77], [0.4, 5.4, 3.11], [4.62, 7.56, 4.3], [2.96, 10.33, 4.29], [5.03, 7.62, 10.72], [3.4, 0.16, 10.41]], "W": [[9.52, 3.24, 1.09], [6.75, 7.75, 10.42], [1.6, 0.51, 3.79], [2.23, 4.32, 9.5], [10.42, 4.13, 6.99], [4.62, 6.57, 5.81], [7.62, 0.61, 0.26]], "Zn": [[10.12, 8.58, 0.51], [4.28, 3.92, 1.52], [0.39, 7.1, 8.8], [8.92, 9.17, 8.57], [4.26, 0.4, 1.45], [2.52, 3.69, 4.87], [3.3, 6.76, 0.02], [1.49, 2.31, 0.96], [5.86, 4.73, 10.37], [4.99, 3.66, 7.38], [10.0, 2.71, 4.28], [8.21, 6.0, 5.36], [8.11, 7.93, 2.9], [10.72, 0.35, 10.08], [9.01, 5.45, 9.41], [3.08, 8.36, 3.29]]}}, "density": {"method": "The volume that VASP's r²SCAN+rVV10 gave after the learned potential's quench.", "known_error": "It was 4% from the measured density (root mean square) in 45 oxide glasses and dense films.", "g_per_cm3": 5.61}, "thermal_conductivity": {"method": "Calculated by the harmonic theory of Allen and Feldman, in r²SCAN+rVV10 without spin, by our plane-wave PAW DFT code. That relaxed the cell's atoms again at its volume, to 0.003 eV/Å, and found its force constants by perturbation theory, at 500 eV and Γ. They were interpolated to 4×4×4 wavevectors, with the long-ranged forces of the Born charges. A mode's diffusivity sums its couplings to the others by the heat flux, and we gave that sum's delta function a Gaussian's standard deviation of 1 meV, which is four spacings of the lower half of the modes. The modes have Bose–Einstein statistics, and the structure is frozen at every temperature. Anharmonicity, the long free paths of sound waves, any electrons' heat and a film's interfaces are left out.", "known_error": "It usually reads low, and it failed its check on films. For about 55 bulk oxide glasses at room temperature, it gave a median 0.8 of the measured value, and 0.65 to 1.1 for eight in ten. About a quarter of those were measured as diffusivities, which we multiplied by our own heat capacities. For 19 oxide and nitride films the median was 0.8 too, but that range was 0.5 to 1.6, and it predicted the changes between one laboratory's films no better than assuming none. In–Zn and In–Ga–Zn oxides read 0.45 to 0.75, and no oxide of Hf or Zr could be checked. Other temperatures are nearly unchecked, and the cold values can be much lower still, as Si₃N₄'s was at 100 K.", "at_300_k_w_per_m_k": 0.618, "along_x_y_and_z_at_300_k_w_per_m_k": [0.592, 0.654, 0.607], "by_temperature_w_per_m_k": {"100 K": 0.382, "150 K": 0.483, "200 K": 0.545, "250 K": 0.588, "300 K": 0.618, "400 K": 0.657, "500 K": 0.679, "600 K": 0.693}}, "dielectric_response": {"method": "Perturbation theory in r²SCAN+rVV10 by our DFT code, on a shifted 2×2×2 mesh, with the ions' part from the harmonic modes at Γ. One soft mode can dominate that part in a cell.", "known_error": "These weren't themselves checked against measurements. In 356 oxide cells both constants were a median 2% above those of a method in VASP, whose static constant erred by about 25% against measured oxides. That one was 1.6 to 1.8 times too high for five of nine films with much La or Zr, and only 0.4 to 0.6 of the four highest measured constants, those of Nb₂O₅, SrTa₂O₆, LaLuO₃ and a bismuth borate.", "electronic_dielectric_constant": 3.64, "static_dielectric_constant": 13.2, "mean_born_charges_e": {"Ge": 3.48, "In": 3.41, "O": -1.91, "W": 5.18, "Zn": 2.32}}, "run_times": ["r²SCAN+rVV10 relaxation, perturbation theory with a field and Allen–Feldman sums in our DFT code (98 atoms): 666 s on 16 vCPUs (AMD EPYC)."]}